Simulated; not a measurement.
{"formula": "Ca2Zn2Sb3", "space_group": "C2/m", "property": "effective masses", "method": {"name": "r²SCAN+rVV10 without spin–orbit coupling or phonons, as the bare bands' conductivity masses, averaged over each edge's carriers at 300 K", "program": "The DFT code and BoltzTraP2 26.3.1", "known_error": "In our tests against HSE06 with spin–orbit coupling, r²SCAN's mean masses were 8% off for the electrons of 12 semiconductors and 13% off for the holes of nine, which were mostly too light."}, "notes": ["A carrier's mass is the harmonic mean over directions.", "The distance to the next band is the least at one k-point, among the states within 0.1 eV of the edge.", "Spin–orbit coupling on its heavy atoms can change the masses markedly.", "Coordinates of k are in the reciprocal axes of the conventional cell.", "The remaining notes are on the crystal's structure and ground state.", "The ground state's two gaps alone don't show whether spin–orbit coupling has inverted the bands."], "caution": "The crystal's structure or ground state is in some doubt; see the notes after the results.", "structure": {"cell": {"a": 16.539, "b": 4.464, "c": 12.219, "beta": 126.15}, "sites": [["Ca", "4i", 0.0983, 0, 0.4435], ["Ca", "4i", 0.2382, 0, 0.8381], ["Zn", "4i", 0.0923, 0, 0.1608], ["Zn", "4i", 0.4581, 0, 0.1894], ["Sb", "4i", 0.1158, 0, 0.9627], ["Sb", "4i", 0.3396, 0, 0.6849], ["Sb", "4i", 0.4098, 0, 0.3672]], "relaxed_in": "r²SCAN+rVV10", "starting_structure": "a calculated one from the Alexandria database"}, "values": {"electron_mass_mₑ": 0.3, "electron_masses_by_direction_mₑ": {"along b": 0.14, "at 20° from the normal to the ab plane": 0.43, "at 20° from a": 1.1}, "electron_density_of_states_mass_mₑ": 0.82, "effective_density_of_conduction_states_at_300_K_per_cm3": 1.9e+19, "conduction_bottom_at": "near k = (0.56, 0, 0.01)", "distance_to_the_next_conduction_band_eV": 0.1, "hole_mass_mₑ": 0.3, "hole_masses_by_direction_mₑ": {"along b": 0.13, "at 17° from the normal to the ab plane": 0.62, "at 17° from a": 1.5}, "hole_density_of_states_mass_mₑ": 0.72, "effective_density_of_valence_states_at_300_K_per_cm3": 1.5e+19, "valence_top_at": "near k = (0.38, 0, 0.15)", "distance_to_the_next_valence_band_eV": 0.18}, "ground_state": {"method": "r²SCAN+rVV10", "program": "dft", "energy_above_hull_meV_per_atom": 8, "magnetic_order": "none"}, "notes_on_the_results": {"notes": ["The remaining notes are on the crystal's structure and ground state.", "In r²SCAN+rVV10, a gap as narrow as this crystal's is often half the real one, or less."]}, "run_times": {"this_property": ["r²SCAN+rVV10 single point with band energies, 7 runs (14 atoms, 81 k-points): from 7 s (bands at 2 k-points) to 61 s (bands at 167 k-points) on 16 vCPUs, summing to 3.1 min.", "BoltzTraP2, band interpolation and Boltzmann transport (14 atoms, 5 bands, 684 irreducible k-points): 22 s on 4 vCPUs (AMD EPYC).", "Together these used 51 vCPU-minutes."]}}